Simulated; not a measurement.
{"formula": "Y4GaPTe2", "space_group": "P2/m", "property": "Bader charges", "method": {"name": "r²SCAN+rVV10, with Bader's analysis of the density", "program": "our DFT code", "known_error": "In our tests on over 100 crystals, our DFT code's and VASP's mean charges of an element differed by 0.01 e in the median, and by about 0.3 e at most, in perchlorates, where our DFT code's match a calculation with all the electrons."}, "notes": ["Sites are numbered by element in the order of the structure's list, and are given only where an element's atoms differ by 0.05 e or more.", "A Bader charge is not an oxidation state: in a salt it's usually smaller, and in an alloy it also counts how the atoms share the space.", "Our own script averages the atoms' charges, and gives any maximum of the density on a bond between two like atoms of a non-metal or metalloid to those atoms.", "Electrons between the atoms, as in an electride, count as an atom's unless the density has a maximum there.", "The values leave out spin–orbit coupling."], "values": {"mean_charges_e": {"Y": 1.71, "Ga": -2.03, "P": -1.99, "Te": -1.41}, "charges_of_unlike_sites_e": {"Y1": 1.75, "Y2": 1.68}, "mean_basin_volumes_Å3": {"Y": 16.6, "Ga": 34.6, "P": 32.6, "Te": 39.8}}, "structure": {"cell": {"a": 7.294, "b": 4.125, "c": 7.461, "beta": 108.41}, "sites": [["Y", "2m", 0.2625, 0, 0.7849], ["Y", "2n", 0.2431, 0.5, 0.2237], ["Ga", "1a", 0, 0, 0], ["P", "1e", 0.5, 0.5, 0], ["Te", "1f", 0, 0.5, 0.5], ["Te", "1g", 0.5, 0, 0.5]], "relaxed_in": "r²SCAN+rVV10", "starting_structure": "a calculated one from the Alexandria database"}, "ground_state": {"method": "r²SCAN+rVV10", "program": "our DFT code", "energy_above_hull_meV_per_atom": 40, "magnetic_order": "none"}, "run_times": {"this_property": ["Our DFT code, r²SCAN+rVV10 single point with Bader charges (8 atoms, 420 k-points): 12 s on 16 vCPUs (AMD EPYC)."]}}